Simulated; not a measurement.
{"formula": "Be2GeSiAs4", "space_group": "I-4", "property": "Seebeck coefficient against doping and temperature", "of": {"carriers": "holes"}, "method": {"name": "Boltzmann equation at a constant relaxation time, on HSE06's bands with spin–orbit coupling, as our own script fitted them to its levels and r²SCAN's", "program": "The DFT code and BoltzTraP2 26.3.1", "known_error": "In our tests on 16 doped crystals with gaps under 1 eV in r²SCAN, it missed 66 measured coefficients by 20 μV/K in the median, and nine in ten by under 70."}, "notes": ["BoltzTraP2 interpolated the bands from 344 k-points that symmetry leaves distinct, and misses further points near the edges by about 2 meV.", "Each mass is that of one parabolic band with as many holes and the same conductivity or Seebeck coefficient.", "The values without an axis are for grains of all orientations side by side.", "While one sign of carrier conducts, the coefficient depends on how the relaxation time changes with energy, and not on its length. The second set of values has scattering in proportion to the density of states, which in doped crystals missed measurements by more, nearly always falling short, and sometimes had the wrong sign.", "Doping only moves the Fermi level in the static crystal's bands, which is crude at 10²¹ per cm³. Phonon drag and polarons are left out, and whether the crystal can be so doped or so heated isn't calculated."], "caution": "Some of these results are doubtful; see the notes after them.", "structure": {"cell": {"a": 5.367, "c": 10.745}, "sites": [["Be", "2a", 0, 0, 0], ["Be", "2c", 0, 0.5, 0.25], ["Ge", "2b", 0, 0, 0.5], ["Si", "2d", 0, 0.5, 0.75], ["As", "8g", 0.2274, 0.2441, 0.1273]], "relaxed_in": "r²SCAN", "starting_structure": "a calculated one from the Open Quantum Materials Database"}, "values": {"net_doping_per_cm3": [1e+18, 1e+19, 1e+20, 1e+21], "seebeck_coefficient_microvolt_per_K": {"300 K": [432, 246, 101, 35], "600 K": [550, 355, 180, 68], "900 K": [620, 424, 238, 99]}, "seebeck_coefficient_with_scattering_by_density_of_states_microvolt_per_K": {"300 K": [323, 159, 51, 16], "600 K": [455, 264, 109, 33], "900 K": [525, 333, 158, 51]}, "seebeck_coefficient_by_axis_microvolt_per_K": {"a": {"300 K": [430, 244, 101, 35], "600 K": [550, 354, 180, 68], "900 K": [619, 424, 238, 98]}, "c": {"300 K": [435, 248, 101, 36], "600 K": [552, 356, 181, 69], "900 K": [622, 426, 240, 100]}}, "conductivity_over_relaxation_time_1e18_per_ohm_m_s": {"300 K": [0.073, 0.72, 6.8, 61], "600 K": [0.069, 0.68, 6.6, 60], "900 K": [0.066, 0.66, 6.4, 60]}, "conductivity_over_relaxation_time_by_axis_1e18_per_ohm_m_s": {"a": {"300 K": [0.075, 0.74, 7.0, 62], "600 K": [0.07, 0.7, 6.8, 61], "900 K": [0.067, 0.67, 6.6, 60]}, "c": {"300 K": [0.069, 0.68, 6.6, 60], "600 K": [0.066, 0.66, 6.4, 59], "900 K": [0.063, 0.63, 6.2, 58]}}, "undoped_seebeck_coefficient_microvolt_per_K": {"600 K": 19, "900 K": 76}, "undoped_seebeck_coefficient_with_scattering_by_density_of_states_microvolt_per_K": {"600 K": -467, "900 K": -310}, "undoped_seebeck_coefficient_by_axis_microvolt_per_K": {"a": {"600 K": -36, "900 K": 32}, "c": {"600 K": 157, "900 K": 187}}, "undoped_conductivity_over_relaxation_time_1e18_per_ohm_m_s": {"600 K": 4.2e-05, "900 K": 0.0036}, "undoped_conductivity_over_relaxation_time_by_axis_1e18_per_ohm_m_s": {"a": {"600 K": 4.5e-05, "900 K": 0.0038}, "c": {"600 K": 3.6e-05, "900 K": 0.0031}}, "undoped_carriers_of_each_sign_per_cm3": {"600 K": 300000000000000.0, "900 K": 2.8e+16}, "fermi_level_below_the_valence_band_top_eV": {"300 K": [-0.05, 0.02, 0.12, 0.4], "600 K": [-0.18, -0.05, 0.1, 0.39], "900 K": [-0.33, -0.15, 0.05, 0.38]}, "conductivity_mass_in_electron_masses": {"300 K": [0.39, 0.39, 0.41, 0.46], "600 K": [0.41, 0.41, 0.43, 0.47], "900 K": [0.43, 0.43, 0.44, 0.47]}, "seebeck_mass_in_electron_masses": {"300 K": [0.62, 0.65, 0.78, 1.2], "600 K": [0.78, 0.79, 0.87, 1.2], "900 K": [0.9, 0.9, 0.96, 1.2]}, "highest_power_factor_over_relaxation_time_1e10_W_per_m_K2_s": {"300 K": 7.7, "600 K": 29, "900 K": 58}, "doping_at_that_power_factor_per_cm3": {"300 K": 5e+20, "600 K": 7e+20, "900 K": 1e+21}, "seebeck_coefficient_at_that_power_factor_microvolt_per_K": {"300 K": 51, "600 K": 79, "900 K": 99}, "with_a_coefficient_of_at_least_100_microvolt_per_K": {"highest_power_factor_over_relaxation_time_1e10_W_per_m_K2_s": {"300 K": 6.9, "600 K": 28, "900 K": 58}, "doping_at_that_power_factor_per_cm3": {"300 K": 1e+20, "600 K": 4e+20, "900 K": 1e+21}, "seebeck_coefficient_at_that_power_factor_microvolt_per_K": {"300 K": 101, "600 K": 102, "900 K": 100}}, "gap_of_these_bands_eV": 1.15}, "ground_state": {"method": "r²SCAN", "program": "dft", "energy_above_hull_meV_per_atom": 0, "magnetic_order": "none"}, "notes_on_the_results": {"notes": ["The bands are r²SCAN's, corrected by a fit to HSE06's own levels at 48 k-points. Near the edges the fit misses a point that is left out of it by about 1 meV, on average.", "The bands have a gap of 1.15 eV, against a gap of 0.77 eV in r²SCAN with spin–orbit coupling.", "Within 0.3 eV of their top, the valence bands have maxima at Γ (one valley) and at Γ (one valley, 0.03 eV lower).", "The undoped values hang on the gap, and the coefficient above all on the assumption that electrons and holes have the same relaxation time. At 600 and 900 K the two sets disagree even in its sign, so the bands alone don't settle it. At 600 and 900 K they hold only for a perfect crystal, since a real one's defects can outnumber so few carriers. At 600 K the coefficient can be tens of μV/K off, since the sums count no state over 18 kT from the Fermi level. At 300 K the gap is too wide for the sums to give them.", "The highest power factor is sought among the dopings of 10¹⁷ to 10²¹ per cm³ that give the coefficient the carriers' own sign, and leave the Fermi level within 0.5 eV of the gap. At 900 K it is still rising at one of those limits. At 300, 600 and 900 K its coefficient is under 100 μV/K in size, so the carriers' own conduction of heat would leave a poor thermoelectric.", "The remaining notes are on the crystal's structure and ground state.", "At its size, the gap in r²SCAN is typically 20 to 40% too narrow, by our tests, and can be under half the real one."]}, "run_times": {"this_property": ["r²SCAN+SOC single point with band energies, 6 runs (8 atoms, 128 k-points): from 10 s (bands at 8 k-points) to 30 s (bands at 140 k-points) on 16 vCPUs (AMD EPYC), summing to 1.9 min.", "Gaussian-process model of a hybrid's correction to the bands, 3 runs: 1 to 2 s each on 4 vCPUs (AMD EPYC), summing to 5 s.", "HSE06+SOC single point with band energies, 2 runs (8 atoms, 32 k-points, light settings): 2.1 min (bands at 18 k-points) and 3.3 min (bands at 22 k-points) on 16 vCPUs (AMD EPYC).", "BoltzTraP2, band interpolation and Boltzmann transport (8 atoms, 14 bands, 344 irreducible k-points): 17 s on 4 vCPUs (AMD EPYC).", "BoltzTraP2, band interpolation and search for valleys (8 atoms, 14 bands, 344 irreducible k-points): 18 s on 4 vCPUs (AMD EPYC).", "Together these used 2.0 vCPU-hours."]}}